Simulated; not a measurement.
{"formula": "LiTa3O8", "space_group": "C2/c", "property": "point defect", "of": {"defect": "interstitial Ta"}, "method": {"name": "HSE06 supercell at one k-point, with the atoms relaxed from where r²SCAN left them after a search in PBEsol, and corrected for its size, with r²SCAN's changes of energy in a larger supercell of 192 atoms", "program": "VASP 6.6.1, with our DFT code for the band gap and the permittivities, and pydefect 0.10.1 for the correction", "known_error": "This sort of defect wasn't checked systematically, but donors' levels deeper than 0.1 eV were 0.3 eV from measured ones on average, and anion vacancies' 0.5 eV; those tests had no larger supercell and no relaxation in the hybrid."}, "notes": ["Charges from +5 to +1 were calculated, in a supercell of 96 atoms whose images lie 10.1 Å apart. There, at one mean-value k-point, away from Γ, VASP relaxed 47 defect structures with PBEsol, and then, with r²SCAN, the best at each charge that the defect held. A relaxation stops, often at its first step in the second functional, once it is predicted to gain under 4 meV more in the first or 8 meV in the second, and that gain is counted. One that runs out of steps may have up to 50 meV left. The size correction (after Kumagai and Oba) uses a static permittivity of 24 to 30 by axis.", "The remaining notes are on the crystal's structure and ground state.", "In a wide-gap oxide of Ti, V, Nb, Ta, Mo or W, the gap in r²SCAN is typically 0 to 15% below the measured edge of absorption, by our tests."], "caution": "Some of these results are doubtful; see the notes after them.", "structure": {"cell": {"a": 9.429, "b": 11.565, "c": 5.045, "beta": 90.95}, "sites": [["Li", "4e", 0, 0.1571, 0.25], ["Ta", "4e", 0, 0.6692, 0.25], ["Ta", "8f", 0.2406, 0.0868, 0.7463], ["O", "8f", 0.1167, 0.197, 0.6048], ["O", "8f", 0.1166, 0.3219, 0.0754], ["O", "8f", 0.1325, 0.4365, 0.5817], ["O", "8f", 0.1461, 0.0491, 0.0639]], "relaxed_in": "r²SCAN", "starting_structure": "a calculated one from the Materials Project"}, "values": {"host_band_gap_eV": 4.98, "stable_charges": [5, 4, 3, 2, 1, 0], "further_charges_may_be_stable": true, "transition_levels": [{"charges": "+5/+4", "above_valence_band_eV": 3.8, "below_conduction_band_eV": 1.18}, {"charges": "+4/+3", "above_valence_band_eV": 3.82, "below_conduction_band_eV": 1.17}, {"charges": "+3/+2", "above_valence_band_eV": 4.22, "below_conduction_band_eV": 0.76}, {"charges": "+2/+1", "above_valence_band_eV": 4.53, "below_conduction_band_eV": 0.45}, {"charges": "+1/0", "above_valence_band_eV": null, "below_conduction_band_eV": null}], "capture_of_a_carrier": {"charge_before": 4, "captures": "hole", "zero_phonon_line_eV": 3.8, "relaxation_energy_eV": 1.02, "mean_phonon_energy_meV": 82, "huang_rhys_factor": 12.5, "classical_barrier_to_nonradiative_capture_eV": 1.88, "emission_peak_if_radiative_eV": 2.78, "emission_width_at_300_K_eV": 0.71}}, "ground_state": {"method": "r²SCAN", "program": "our DFT code", "energy_above_hull_meV_per_atom": 0, "magnetic_order": "none"}, "notes_on_the_results": {"notes": ["VASP then relaxed the perfect cell and five of the defect's structures in HSE06, on the same lattice. The perfect cell's atoms moved by up to 0.02 Å, which gained 0.12 eV, and the defect's structures were given the same moves beforehand. The valence-band top is the perfect cell's highest level, moved by r²SCAN's step from its k-point to the true top. The gap of 4.98 eV is HSE06's by our DFT code on r²SCAN's structure, plus the 0.04 eV by which relaxing widened it at the cell's k-point. These values leave out spin–orbit coupling, which narrows the ground state's gap by 0.03 eV.", "With r²SCAN, VASP also relaxed the states that are stable or nearly so in a larger supercell, of 192 atoms whose images lie 13.7 Å apart, and corrected them likewise. That changed their energies by +0.32 eV at +5, +0.20 eV at +4, +0.04 eV at +3, −0.07 eV at +2 and −0.02 eV at +1. HSE06 wasn't run in that cell, and its energies at those charges are given the same changes. A still larger cell might move a level by up to as much again, either way.", "As the Fermi level rises through the gap, the defect's charge goes from +5 to +4, then +3, then +2, then +1, then 0. (+5/+4) lies 3.80 eV above the valence-band top and 1.18 eV below the conduction-band bottom. (+4/+3) lies 3.82 eV above the valence-band top and 1.17 eV below the conduction-band bottom. (+3/+2) lies 4.22 eV above the valence-band top and 0.76 eV below the conduction-band bottom. (+2/+1) lies 4.53 eV above the valence-band top and 0.45 eV below the conduction-band bottom. (+1/0) isn't settled: at a charge of 0, its electron might trap itself in so polar a crystal, and no distortion that would trap it was calculated. It isn't known whether the defect can turn negative.", "Counting from the valence-band top, the study from r²SCAN's energies, in HSE06's gap of 4.94 eV on r²SCAN's structure, has (+5/+3) at 3.85 eV; (+3/+2) at 4.17 eV; (+2/+1) at 4.62 eV; (+1/0) not settled.", "At a charge of +3, it has 6 O at 2.00 to 2.26 Å, and one Li atom has moved 2.5 Å away from it. At a charge of +2, with one unpaired electron and 56% of the atoms' spin on one Ta, it has 6 O at 2.01 to 2.30 Å, and one Li atom has moved 2.4 Å away from it. At a charge of +4, with one unpaired electron and 74% of the atoms' spin on one Ta, it has 6 O at 1.99 to 2.12 Å, and one Li atom has moved 2.5 Å away from it. At a charge of +1, it has 6 O at 2.03 to 2.18 Å. At a charge of +5, it has 6 O at 1.97 to 2.04 Å, and one Li atom has moved 2.6 Å away from it.", "The defect's own relaxation in HSE06 gained 0.08 eV at +5, 0.07 eV at +4, 0.07 eV at +3, 0.04 eV at +2 and 0.04 eV at +1.", "At a charge of +4 the defect can capture a hole from the valence-band top, which frees 3.80 eV. The atoms then move, by 2.0 amu^½ Å in mass-weighted distance, and give 1.02 eV to phonons, so the emission peaks at 2.78 eV. Of that relaxation, 0.34 eV is the correction for the cell's size, mostly for the ions' polarisation beyond it. The motion and its forces are only those within the cell. By the forces that set off that motion, the phonons' mean energy is 82 meV, and so the Huang–Rhys factor is 13. That makes the band 0.68 eV wide at half its height in the cold, and 0.71 eV at 300 K. The two states' parabolas cross 1.9 eV up, which is the classical barrier to capture without light. Any error in HSE06's gap passes into these energies. Stiff modes rule the phonons' mean energy, so the Huang–Rhys factor is a lower bound. In our one test, HSE06 put the emission of C in GaN 0.6 eV too low.", "Where Ta has a partly filled d or f shell, its levels are less sure, since its starting structures and spins come from semilocal functionals, and a hybrid too can misplace such a shell. At a charge of +5 the correction for the cell's size is 2.1 eV. It takes the charge as a point, and hasn't been tested here at so high a charge, so what rests on that state is less sure than usual.", "Each charge's spin was chosen at a k-point that splits degenerate levels, and in PBEsol unless another came close there, so a higher one may be the true one. Only its likeliest places were calculated, so a lower one may have been missed. At a charge of +3, +2, +4 and +5 it has pushed one Li so far that it may have taken that atom's site, and left that atom as the interstitial. The two may then cost less apart. Only the nearest neighbours are listed, so longer bonds may be left out.", "The charge +4 is stable by only 0.01 eV, which is within this method's error, so it may not be stable at all. In such a compound of Ta, HSE06's gap may be too wide as well as too narrow, and the levels' depths err with it."]}, "run_times": {"this_property": ["Our DFT code, r²SCAN single point (24 atoms, 36 k-points): 7 s on 4 vCPUs (AMD EPYC 9R45).", "Our DFT code, HSE06 single point with band energies (24 atoms, 24 k-points, bands at 6 k-points): 64 s on 16 vCPUs (AMD EPYC).", "Our DFT code, r²SCAN single point with band energies (24 atoms, 90 k-points, bands at 4 k-points): 7 s on 16 vCPUs (AMD EPYC).", "Our DFT code, r²SCAN DFPT Γ-point phonons, permittivity and Born charges with their ground state (24 atoms, 36 k-points, further k-points of its own for the field's response): 52 s on 16 vCPUs (AMD EPYC).", "pydefect, finite-size charge corrections, 65 runs: 2 to 4 s each on 4 vCPUs, summing to 2.5 min.", "Its runs, timed or not, include those on the perfect crystal, and the semilocal search for the defect's structures."]}}